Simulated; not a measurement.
{"formula": "K3Sc3TiS8", "space_group": "R-3m", "property": "band gap", "method": {"name": "HSE06, without phonons or spin–orbit coupling, but for the values that name the coupling", "program": "dft", "known_error": "In our tests on 150 semiconductors to which it gave 1 to 4 eV, HSE06 missed the measured gap by 0.3 eV on average, and was up to about 1 eV too narrow in ionic ones."}, "values": {"band_gap_eV": 2.0, "gap_type": "direct", "valence_top_at": "Γ", "conduction_bottom_at": "Γ", "least_direct_gap_eV": 2.0, "band_gap_with_spin_orbit_eV": 1.96}, "structure": {"cell": {"a": 7.452, "c": 22.243}, "sites": [["K", "9d", 0.5, 0, 0.5], ["Sc", "9e", 0.5, 0, 0], ["Ti", "3a", 0, 0, 0], ["S", "6c", 0, 0, 0.2693], ["S", "18h", 0.1597, 0.8403, 0.0619]], "relaxed_in": "r²SCAN", "starting_structure": "a calculated one from the Alexandria database"}, "ground_state": {"method": "r²SCAN", "program": "dft", "energy_above_hull_meV_per_atom": 4, "band_gap_eV": 1.29, "magnetic_order": "none"}, "notes_on_the_results": {"notes": ["The gap with spin–orbit coupling is HSE06's, less the 0.04 eV that the coupling takes from the gap in r²SCAN on this structure."]}, "run_times": {"this_property": ["HSE06 single point with band energies (15 atoms, 50 k-points, bands at 2 k-points): 26 s on 16 vCPUs (Intel Xeon).", "r²SCAN+SOC single point with band energies (15 atoms, 25 k-points, with a search for the band edges over many further k-points): 7 s on 16 vCPUs (AMD EPYC).", "Together these used 8.8 vCPU-minutes.", "Of these, the runs added for a study of the band edges with spin–orbit coupling (methods run: r²SCAN+SOC) used 1.9 vCPU-minutes.", "A calculation may also rest on runs that weren't added for it."]}}